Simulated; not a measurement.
{"series": "Exchange of H in MH2 with NH3, in the gas", "what_changes": "the central atom, M", "about": "These values are gathered from the members' own records, and the series may have further members that aren't given here. A pair of members is compared in the methods that have both. The methods disagree on it if two put it in opposite orders, each by more than any stated margin, and it's otherwise too close to tell if one is within that margin. Signs are counted likewise. A percentage is null where the mean size is within the margin. Agreement between methods doesn't show that they're right.", "quantities": [{"quantity": "the reaction's enthalpy at 298 K, in kJ/mol", "methods_and_checks": ["Single points, in Gaussian bases, on PBE0-D3(BJ) structures, with shared vibrational and spin–orbit terms. CCSD(T) is in a triple-zeta basis, with MP2's correction to quadruple zeta. A member may never have been made. The check that follows covers only the members that are marked as within it. On 30 measured exchange enthalpies (nearly all the mean, per ligand, of replacing all of a centre's halides, methyls or hydrides with HF or water), ωB97M-V is off by a mean of 5 kJ/mol (11%), and passes the marks that were set beforehand."], "members": [{"member": "MgH2", "ωB97M-V": -44.5, "PBE0-D3(BJ)": -40.5, "r²SCAN-D4": -50.2, "ωB97M(2)": -45.2, "CCSD(T)": -50.7}, {"member": "ZnH2", "ωB97M-V": -8.3, "PBE0-D3(BJ)": -7.3, "r²SCAN-D4": -15.6, "ωB97M(2)": -13.1, "CCSD(T)": -18.2}, {"member": "SeH2", "ωB97M-V": 105.4, "PBE0-D3(BJ)": 106.4, "r²SCAN-D4": 104.2, "ωB97M(2)": 105.4, "CCSD(T)": 107.5}], "agreement": {"margin": 4.0, "all methods": {"on_each_member's_sign": {"agree": 3, "disagree": 0}, "on_each_pair's_order": {"agree": 3, "disagree": 0}}, "PBE0-D3(BJ) against ωB97M-V": {"on_each_member's_sign": {"agree": 3, "disagree": 0}, "on_each_pair's_order": {"agree": 3, "disagree": 0}, "mean_difference": 2.0, "mean_absolute_difference_as_percent_of_the_mean_size": 3.8, "mean_absolute_difference_in_changes_between_members_as_percent_of_their_mean_size": 2.0}, "r²SCAN-D4 against ωB97M-V": {"on_each_member's_sign": {"agree": 3, "disagree": 0}, "on_each_pair's_order": {"agree": 3, "disagree": 0}, "mean_difference": -4.73, "mean_absolute_difference_as_percent_of_the_mean_size": 9.0, "mean_absolute_difference_in_changes_between_members_as_percent_of_their_mean_size": 4.1}, "ωB97M(2) against ωB97M-V": {"on_each_member's_sign": {"agree": 3, "disagree": 0}, "on_each_pair's_order": {"agree": 3, "disagree": 0}, "mean_difference": -1.83, "mean_absolute_difference_as_percent_of_the_mean_size": 3.5, "mean_absolute_difference_in_changes_between_members_as_percent_of_their_mean_size": 3.2}, "CCSD(T) against ωB97M-V": {"on_each_member's_sign": {"agree": 3, "disagree": 0}, "on_each_pair's_order": {"agree": 3, "disagree": 0}, "mean_difference": -4.67, "mean_absolute_difference_as_percent_of_the_mean_size": 11.5, "mean_absolute_difference_in_changes_between_members_as_percent_of_their_mean_size": 8.0}}}, {"quantity": "the saddle point's enthalpy over the separate reactants at 298 K, in kJ/mol", "methods_and_checks": ["Single points, in Gaussian bases, on PBE0-D3(BJ) structures, with shared vibrational and spin–orbit terms. CCSD(T) is in a triple-zeta basis, with MP2's correction to quadruple zeta. A member may never have been made. The check that follows covers only the members that are marked as within it. A check on 9 measured activation energies (of β-hydride elimination from alkyls of B, Al and Ga, and of the decay of SiH4, Si2H6 and GeH4) missed its marks, as only 5 gave a saddle in PBE0. With ωB97M-V added for such saddles, 9 of the same cases give one, and ωB97M-V is off by a mean of 10 kJ/mol (6.3%), and most on Si2H6, whose saddle lies under its products. Its changes between like molecules are 83% off, and too few are clear for a verdict. Any complex of the two reactants isn't calculated here. Where a Lewis acid meets a base such as NH3 or H2O, the barrier from their complex can be higher by 100 kJ/mol or more."], "members": [{"member": "MgH2", "ωB97M-V": 14.4, "PBE0-D3(BJ)": 0.6, "r²SCAN-D4": -9.7, "ωB97M(2)": 15.7, "CCSD(T)": 11.3}, {"member": "ZnH2", "ωB97M-V": 103.1, "PBE0-D3(BJ)": 89.0, "r²SCAN-D4": 82.7, "ωB97M(2)": 102.8, "CCSD(T)": 95.3}, {"member": "SeH2", "ωB97M-V": 304.5, "PBE0-D3(BJ)": 282.7, "r²SCAN-D4": 282.1, "ωB97M(2)": 309.9, "CCSD(T)": 312.6}], "agreement": {"margin": 4.0, "all methods": {"on_each_member's_sign": {"agree": 2, "disagree": 1}, "on_each_pair's_order": {"agree": 3, "disagree": 0}}, "PBE0-D3(BJ) against ωB97M-V": {"on_each_member's_sign": {"agree": 2, "disagree": 0, "too_close_to_tell": 1}, "on_each_pair's_order": {"agree": 3, "disagree": 0}, "mean_difference": -16.6, "mean_absolute_difference_as_percent_of_the_mean_size": 11.8, "mean_absolute_difference_in_changes_between_members_as_percent_of_their_mean_size": 2.8}, "r²SCAN-D4 against ωB97M-V": {"on_each_member's_sign": {"agree": 2, "disagree": 1}, "on_each_pair's_order": {"agree": 3, "disagree": 0}, "mean_difference": -22.3, "mean_absolute_difference_as_percent_of_the_mean_size": 15.9, "mean_absolute_difference_in_changes_between_members_as_percent_of_their_mean_size": 1.3}, "ωB97M(2) against ωB97M-V": {"on_each_member's_sign": {"agree": 3, "disagree": 0}, "on_each_pair's_order": {"agree": 3, "disagree": 0}, "mean_difference": 2.13, "mean_absolute_difference_as_percent_of_the_mean_size": 1.7, "mean_absolute_difference_in_changes_between_members_as_percent_of_their_mean_size": 2.0}, "CCSD(T) against ωB97M-V": {"on_each_member's_sign": {"agree": 3, "disagree": 0}, "on_each_pair's_order": {"agree": 3, "disagree": 0}, "mean_difference": -0.933, "mean_absolute_difference_as_percent_of_the_mean_size": 4.5, "mean_absolute_difference_in_changes_between_members_as_percent_of_their_mean_size": 5.5}}}]}